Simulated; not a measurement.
{"step": "cyclo[CCH2CHCHCHCHCH2CH]* → cyclo[CCH2CHCHCHCHCHCH]* + H*", "face": "θ-CuAl₂(001)", "about": "Part of a network of reactions for the thermal atomic layer deposition of CuAl2 on itself. The slab was cut from the crystal at rev-vdW-DF2's lattice (a = 6.044, c = 4.870 Å), and is 7.1 Å thick, with its lowest 55% of atoms held and Al outermost. In rev-vdW-DF2 it had the lowest surface energy of 29 endings of 9 low-index faces that aren't polar, each in its smallest cell, at chemical potentials midway between those of the film's equilibria with its two neighbouring solids. In rev-vdW-DF2's tests of this slab with Cl, CO and an adatom, a finer k-mesh than the energies' moved an energy of adsorption by up to 0.07 eV (5.8%), a wider cell (where the site was the same) by 0.02 eV (1.8%), and more held layers by 0.10 eV (8.0%), where the percentages are of those energies' mean size. The film is taken to be this form of the crystal, though it may grow in another, or be amorphous.", "method": "Plane-wave PAW DFT in our DFT code. rev-vdW-DF2 made the structures and vibrations, from starts that learned potentials proposed, and r²SCAN+rVV10, optB88-vdW and RPBE are single points on those structures. optB88-vdW is close kin to rev-vdW-DF2, so their agreement shows little, and RPBE has no dispersion, so it binds large fragments too weakly. A star marks what is adsorbed. Each fragment is alone in its cell on a clean face, where a film that grows is crowded and rough. Energies are electronic, with no zero-point energy unless they say so. The slab is Al64Cu24, with its lowest 48 atoms held, in a cell of 1.46 nm² by 25 Å, with a dipole correction. Its k-mesh is 3×3 for structures and 3×3 for energies, which are extrapolated from a Gaussian smearing of 0.2 eV. Each energy had a search for lower electronic states. rev-vdW-DF2's also tested for a magnet, and the other methods have spin only where it found one. Wavenumbers are with the slab held still, so by the reduced mass the stretch of a bond to one of its atoms is too low, by up to about half where that atom is much the lighter. Reactants and products are each at their lowest found, and apart, from runs that aren't among those timed here. Atoms count as bonded within 1.22 times the sum of their covalent radii plus 0.1 Å, and hollows of different stacking aren't told apart.", "search": "The learned potential PET-MAD began 18 scans and 40 guesses with the bonds half made, and refined the lowest, which it also tried at 24 other places. Another learned potential climbed from 32 copies of the lowest tops. DFT tried 4 of the lowest paths, and a lower one may exist. Moves between sites and conformers are taken to be faster than the step. One calculator jumped between all these structures, which is the likely cause of any warning on its trajectory's energy.", "known_errors": ["Against 15 barriers of small molecules on Ru, Rh, Ir and NiAl, derived from measurements (three are those of functionals that match molecular beams, one of them RPBE), the mean absolute error was 0.41 eV (46% of the mean size) in rev-vdW-DF2, 0.50 (55%) in r²SCAN+rVV10, 0.35 (39%) in optB88-vdW and 0.16 (18%) in RPBE. On average rev-vdW-DF2 put the 7 from the gas 0.56 eV (77%) too low, the 5 splittings on the surface 0.29 eV (31%) too low and the 3 recombinations 0.28 eV (22%) too high. In rev-vdW-DF2, 29 differences between them of over 0.2 eV (0.87 on average) were 58% off, and 86% had the right sign. So rev-vdW-DF2 missed our pass mark (0.2 eV and 25%, with differences under 50% off and 85% right in sign). RPBE met it. Trends between faces are barely tested. No measured case had a halogen, a precursor or a large ligand, or was on Mo or a silicide.", "A random 162 steps were searched again on PET-MAD alone, about three times as hard and from another seed. In rev-vdW-DF2 its top was over 0.1 eV lower (about 14% of a typical barrier) in 24, and that much higher in 11. Only 10 of the lower ones were converged saddles that lead to the products, and those were at most 0.5 eV lower.", "As a test of the program alone, VASP made r²SCAN+rVV10 single points on the same structures for 1099 steps of smaller fragments without spin. Its barriers differed from our DFT code's by a mean 0.004 eV (0.6% of their mean size), and by at most 0.03."], "outcome": "The top is a saddle that was converged on DFT's forces, with a negative curvature along its mode. DFT relaxations from its two sides gave the structures before and after it. Those could stop at 0.05 eV/Å, so either may be a shelf and no true minimum.", "top_above_the_reactants_eV": {"rev-vdW-DF2": 0.96, "r²SCAN+rVV10": 1.17, "optB88-vdW": 1.02, "RPBE": 1.37, "range": "0.41 eV, 36% of their mean size (0.21 eV without RPBE)"}, "reaction_energy_eV": {"rev-vdW-DF2": 0.13, "r²SCAN+rVV10": 0.3, "optB88-vdW": 0.1, "RPBE": 0.47, "range": "0.37 eV, 148% of their mean size (0.20 eV without RPBE)", "signs": "agree"}, "rates": {"about": "By transition-state theory, at kT/h over the highest in free energy of the top and the two sides, with no tunnelling, diffusion or count of equivalent paths. Where two fragments meet, a constant is per site, and is to be multiplied by both coverages. The adsorbate's atoms vibrate harmonically on a rigid slab, with imaginary modes and those under 50 cm⁻¹ raised to that, which understates the entropy of what is loosely bound.", "°C": [200, 300, 400], "forward": {"rev-vdW-DF2_zero_point_change_to_the_top_eV": -0.2, "rev-vdW-DF2_prefactor_over_the_top_at_300_°C_per_s": "1.3e+12", "log10_rate_constant_per_s": {"rev-vdW-DF2": [3.9, 5.4, 6.4], "r²SCAN+rVV10": [1.7, 3.6, 4.9], "optB88-vdW": [3.2, 4.8, 6.0], "RPBE": [-0.4, 1.8, 3.4], "range": [4.3, 3.6, 3.0], "range_without_RPBE": [2.2, 1.8, 1.5]}}, "backward": {"rev-vdW-DF2_zero_point_change_to_the_top_eV": -0.05, "rev-vdW-DF2_prefactor_over_the_top_at_300_°C_per_s": "3.4e+12", "log10_rate_constant_per_s": {"rev-vdW-DF2": [4.2, 5.7, 6.7], "r²SCAN+rVV10": [3.7, 5.3, 6.4], "optB88-vdW": [3.2, 4.8, 6.0], "RPBE": [3.4, 5.0, 6.2], "range": [1.0, 0.9, 0.7], "range_without_RPBE": [1.0, 0.9, 0.7]}}}, "in_rev-vdW-DF2": {"apart": {"cyclo[CCH2CHCHCHCHCH2CH]*": "C to 2 Al; C to 1 Al", "cyclo[CCH2CHCHCHCHCHCH]*": "C to 2 Al; C to 1 Al (×2)", "H*": "H to 1 Al"}, "along_the_path": {"before": {"eV_against_the_top_on_the_structures_mesh": -0.91, "parting_C4–H5_Å": 1.1, "bonded": "C to 2 Al; C to 1 Al (×3)"}, "top": {"eV_against_the_top_on_the_structures_mesh": 0.0, "parting_C4–H5_Å": 1.51, "bonded": "C to 2 Al; C to 1 Al (×3); H to 1 Al"}, "after": {"eV_against_the_top_on_the_structures_mesh": -0.8, "parting_C4–H5_Å": 2.96, "bonded": "C to 2 Al; C to 1 Al (×3); H to 1 Al"}}, "at_the_top": {"bonds_to_the_slab_Å": {"C1–Al(s)": [1.98, 2.06], "C2–Al(s)": [2.05], "H5–Al(s)": [1.85], "C9–Al(s)": [2.51], "C13–Al(s)": [2.15]}, "own_bonds_Å": {"C1–C2": 1.52, "C2–C4": 1.48, "C4–C7": 1.44, "C7–C9": 1.45, "C9–C11": 1.41, "C11–C13": 1.45, "C1–C15": 1.55, "C13–C15": 1.51}, "bader_charge_e": -3.03, "bader_charges_e": {"C1": -1.25, "C2": -0.52, "C4": -0.03, "C7": -0.12, "C9": -0.2, "C11": -0.09, "C13": -0.48, "C15": 0.05}, "work_function_eV": {"clean": 4.06, "with_it": 3.96}, "largest_move_of_a_slab_atom_Å": 0.53, "wavenumbers_cm-1": "1068i 88 116 152 179 205 239 301 343 376 409 446 514 546 611 688 710 733 770 811 821 833 857 881 922 928 946 970 1008 1032 1087 1160 1174 1218 1243 1250 1288 1328 1355 1412 1425 1436 1451 2860 2868 2890 2924 2975 2984 3003 3013", "structure_Å": "C1 0.00 0.00 1.45; C2 0.89 1.13 1.94; H3 1.76 0.79 2.53; C4 0.18 2.24 2.61; H5 0.48 3.47 1.78; H6 0.73 2.76 3.41; C7 -1.25 2.32 2.74; H8 -1.57 3.31 3.11; C9 -2.39 1.45 2.63; H10 -3.30 2.06 2.74; C11 -2.76 0.09 2.54; H12 -3.84 -0.04 2.58; C13 -2.00 -1.14 2.41; H14 -2.44 -1.95 3.02; C15 -0.51 -0.93 2.57; H16 -0.30 -0.46 3.55; H17 0.02 -1.91 2.59; Al(s) 0.72 -1.12 -0.03; Al(s) -1.45 0.96 0.35; Al(s) 1.71 1.86 0.21; Al(s) 0.74 4.64 0.36; Al(s) -2.38 -1.95 0.45"}}, "run_times": ["a search for a fragment's poses with the learned potential PET-MAD (105 atoms): 811 s on 16 vCPUs (Intel Xeon).", "a search for a step's saddles with the learned potential PET-MAD (105 atoms): 816 s on 16 vCPUs (Intel Xeon).", "rev-vdW-DF2 search for a saddle and its ends in our DFT code, with the learned potential PET-MAD choosing the steps, 2 runs (105 atoms): 1,101 to 2,872 s each on 16 vCPUs (AMD EPYC, Intel Xeon).", "rev-vdW-DF2 relaxation of a slab in our DFT code (88 atoms): 45 s on 16 vCPUs (AMD EPYC).", "rev-vdW-DF2 single point on a slab in our DFT code, with a search for lower electronic states, 3 runs (88 to 105 atoms): 29 to 296 s each on 16 vCPUs (AMD EPYC).", "r²SCAN+rVV10 single point on a slab in our DFT code, with a search for lower electronic states, 2 runs (88 to 105 atoms): 112 to 179 s each on 16 vCPUs (AMD EPYC).", "optB88-vdW single point on a slab in our DFT code, with a search for lower electronic states, 2 runs (88 to 105 atoms): 32 to 74 s each on 16 vCPUs (AMD EPYC, Intel Xeon).", "RPBE single point on a slab in our DFT code, with a search for lower electronic states, 2 runs (88 to 105 atoms): 34 to 75 s each on 16 vCPUs (AMD EPYC, Intel Xeon).", "searches for saddles and their ends with a learned potential, and not DFT (105 atoms): 22 s on one shared H100.", "rev-vdW-DF2 force constants of an adsorbate by finite differences in our DFT code, 3 runs (105 atoms): 809 to 1,855 s each on 16 vCPUs (AMD EPYC, Intel Xeon)."]}